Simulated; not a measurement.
{"formula": "PbFeGe3O7(OH)2·H2O", "space_group": "P2_1/m", "property": "magnetic ordering temperature, exchange couplings and magnons", "method": {"name": "r²SCAN+U (U = 2.5 eV on Fe) fit to collinear orders' energies, with a classical Monte Carlo", "program": "The DFT code and UppASD 6.0.2", "known_error": "On oxides and fluorides with a U it was mostly too low, and came within a quarter of the measured ordering temperature for 7 of 9 in our first test but only 1 of 11 in a second, where it gave 0.1 to 2 times the measured one, and it was far too high for a ferromagnetic iodide."}, "notes": ["The couplings are from the energies of collinear orders, with the relaxed crystal held. 17 runs were made, in cells of up to 76 atoms. The k-meshes have 12 to 24 points.", "The magnons are from linear spin-wave theory without anisotropy.", "The Curie–Weiss temperature is much rougher than an ordering temperature, and can have the wrong sign where couplings compete.", "A coupling's neighbours are the number of such pairs that an atom of its first site has, on average.", "With the same couplings, quantum spins S would have mean-field and Curie–Weiss temperatures (S + 1)/S times as large as these classical ones.", "With a U the couplings and magnons may still be too strong. Classical spins order too low, which can hide that in the temperature.", "The values leave out spin–orbit coupling.", "The remaining notes are on the crystal's structure and ground state.", "In our tests on oxides, the gap in r²SCAN with a U missed measured ones by 0.5 eV on average, and was about as often too wide as too narrow.", "With spin–orbit coupling a gap in r²SCAN+U is usually too narrow, so it needn't be nearer the real one than the gap without.", "r²SCAN+U can choose the wrong magnetic order, or give one to a crystal that really has none."], "caution": "The crystal's structure or ground state is in some doubt; see the notes after the results.", "structure": {"cell": {"a": 5.414, "b": 13.59, "c": 5.91, "beta": 111.95}, "sites": [["Pb", "2e", 0.3234, 0.25, 0.149], ["Fe", "2a", 0, 0, 0], ["Ge", "2d", 0.5, 0, 0.5], ["Ge", "4f", 0.0023, 0.629, 0.4639], ["O", "2e", 0.0735, 0.25, 0.4739], ["O", "2e", 0.6834, 0.25, 0.9559], ["O", "4f", 0.1387, 0.1129, 0.8514], ["O", "4f", 0.1596, 0.0616, 0.3749], ["O", "4f", 0.3469, 0.6111, 0.5999], ["O", "4f", 0.3965, 0.5565, 0.1893], ["H", "4f", 0.3457, 0.6906, 0.1447], ["H", "4f", 0.4552, 0.0601, 0.867]], "relaxed_in": "r²SCAN+U (U = 2.5 eV on Fe)", "starting_structure": "a measured one from the Crystallography Open Database"}, "values": {"neel_temperature_K": 3.1, "mean_field_temperature_K": 7.3, "curie_weiss_temperature_K": -11, "model_keeps_the_order": true, "magnon_bandwidth_meV": 1.2, "fastest_magnon_speed_km_per_s": 0.95, "slowest_magnon_speed_km_per_s": 0.12, "mean_spins_with_what_they_induce_μB": {"Fe": 4.0}, "chief_couplings": [{"pair": "Fe–Fe", "distance_Å": 5.41, "neighbours": 2, "spins": "parallel", "J_meV": -0.21}, {"pair": "Fe–Fe", "distance_Å": 5.91, "neighbours": 2, "spins": "opposed", "J_meV": -0.66}, {"pair": "Fe–Fe", "distance_Å": 6.35, "neighbours": 2, "spins": "opposed", "J_meV": -0.48}, {"pair": "Fe–Fe", "distance_Å": 6.79, "neighbours": 2, "spins": "opposed", "J_meV": -0.02}, {"pair": "Fe–Fe", "distance_Å": 9.01, "neighbours": 4, "spins": "parallel", "J_meV": -0.01}, {"pair": "Fe–Fe", "distance_Å": 9.3, "neighbours": 4, "spins": "parallel", "J_meV": 0.0}]}, "ground_state": {"method": "r²SCAN+U", "program": "dft", "energy_above_hull_meV_per_atom": 0, "magnetic_order": "antiferromagnetic"}, "notes_on_the_results": {"notes": ["They are fitted to E = −Σ J e·e over pairs of unit vectors, so a positive J favours parallel spins. There are 7 couplings, out to 9.3 Å, which take in those of longer bonds. Of the couplings, 1 is too small to tell from none, and taken as none. The fit misses the energies by 0.00 meV per spin, where those energies span 2.3 meV per spin.", "All of one atom's couplings add up to: Fe +1.88 meV. In such a sum each counts as positive where it favours this order. In the model, parallel spins lie 2.3 meV per spin above this order, with the structure held.", "In the model this order is stable against every small turn, so no spiral, canting or other order lies lower.", "The remaining notes are on the crystal's structure and ground state.", "The ground state's band edges weren't searched for again with spin–orbit coupling, so its gap with that may be too wide."]}, "run_times": {"this_property": ["r²SCAN+U single point, 17 runs (spin-polarised): from 16 s (38 atoms, 24 k-points) to 30 s (76 atoms, 12 k-points) on 16 vCPUs (AMD EPYC), summing to 6.5 min.", "UppASD, classical Heisenberg Monte Carlo temperature scan with the model's ground state and spin waves (4 spins and 32 couplings per cell, supercells of some thousands of spins): 39 s on 16 vCPUs (AMD EPYC).", "Together these used 1.9 vCPU-hours."]}}